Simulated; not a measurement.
{"formula": "Ca5Pt2Au2", "space_group": "Cmce", "property": "optical response and colour of a metal", "method": {"name": "r²SCAN", "program": "dft", "known_error": "In our tests on 21 metals, its reflectance near 633 nm missed the measured one by 4 percentage points in the median, but by 19 to 28 in copper, TiN and AuAl₂, and in an earlier test by 38 in VN."}, "notes": ["The spectrum is that of independent particles, without local fields or spin–orbit coupling. The free electrons' damping isn't calculated, but taken as 0.1 eV. The transitions between bands are smeared by 0.1 eV, and their lifetimes, which would smooth peaks and dips, are left out.", "A reflectance is a flat surface's at normal incidence, and the colour is that of its mirror reflection in daylight. They and ε are means over polarisations. The film is free-standing and has that mean ε, and the sunlight is AM1.5G. The sphere is far smaller than the wavelength, and a value for a range is a mean over photon energy. The dip is the lowest clear local minimum from 390 to 750 nm, and its place is only rough.", "r²SCAN puts the filled d bands of Au too high, so any transitions from them begin too low, in a true metal by some tenths of an eV.", "The lowest plasmon is taken as the first energy at which ε₁ rises through zero with an ε₂ under 2, or under 5 if that zero is sharp. The strongest peak of energy loss can lie far higher. Over 8 eV ε₁ often grazes zero, so the plasmon can be many eV wide, and another zero could have counted. Its energy hasn't been tested against measurement."], "values": {"unscreened_plasma_energy_of_free_electrons_eV": 2.87, "least_unscreened_plasma_energy_over_polarisations_eV": 2.79, "polarisation_of_plasmon_and_onset": "none, as they are those of the mean ε", "lowest_plasmon_eV": 10.86, "interband_onset_eV": null, "reflectance_percent": {"450 nm": 38, "550 nm": 54, "633 nm": 55, "650 nm": 55}, "permittivity_at_633_nm": {"ε1": -4.6, "ε2": 12}, "dip_in_reflectance": {"wavelength_nm": 410, "reflectance_percent": 29}, "interband_ε2": {"0.5 eV": 52, "0.75 eV": 41, "1 eV": 36, "1.25 eV": 21, "1.5 eV": 16, "2 eV": 11, "3 eV": 5.2, "5 eV": 4.9}, "plasmonic_quality_−ε1/ε2_at_633_nm": 0.39, "colour_CIELAB": {"L*": 78, "a*": -5, "b*": 15, "C*": 16}, "sunlight_absorbed_by_an_opaque_piece_percent": 43, "daylight_through_a_10_nm_film_percent": 40, "width_of_hyperbolic_range_eV": 0.0, "absorption_of_a_small_sphere_in_water_um2_per_um3": {"400 to 700 nm": 32, "700 to 1350 nm": 7.2}, "mean_interband_ε2_from_800_to_2500_nm": 32}, "structure": {"cell": {"a": 15.164, "b": 7.698, "c": 7.736}, "sites": [["Ca", "4a", 0, 0, 0], ["Ca", "16g", 0.1315, 0.1712, 0.3322], ["Pt", "8f", 0, 0.1257, 0.6262], ["Au", "8d", 0.2049, 0, 0]], "relaxed_in": "r²SCAN", "starting_structure": "a calculated one from the Alexandria database"}, "ground_state": {"method": "r²SCAN", "program": "dft", "energy_above_hull_meV_per_atom": 18, "magnetic_order": "none"}, "notes_on_the_results": {"notes": ["The free electrons' plasma energy is 2.87 eV (2.8 along a, 2.8 along b and 3.0 along c). The mean ε₁ first rises through zero at 2.91 eV, but with an ε₂ of 4.9 that is too damped to count as a plasmon. With such a loss a zero counts only if its width is under a fifth of its energy, and this one's width is 0.99 eV. The lowest zero that is sharp, or has little loss, is the plasmon at 10.86 eV.", "Up to 8 eV, the mean ε₂ of the transitions between bands has a local peak of 7.5 at 3.8 eV. It is already over 1 at 0.3 eV, the lowest energy that is looked at, so no onset is given. A clear window, in which it stays under 1 just above the plasmon, is looked for only where the plasmon lies under 5 eV.", "At 633 nm, depending on the polarisation, it reflects 60% along a, 51% along b and 54% along c, a contrast of 8 points by the unrounded values.", "Between 0.5 and 5 eV, a small sphere of it in water absorbs with its most prominent peak at 2.80 eV, where its cross-section for each volume is 45 μm² per μm³ and ε is −1.8 + 5.2i for the polarisation that absorbs most. By 5 eV that cross-section has risen further, to 96. The sphere's plasmon needs ε₁ near −3.5 and a small ε₂.", "From 3.80 eV to 4.29 eV, ε₁ is negative for one polarisation and positive for another, and that is the widest of several such stretches. But to count as hyperbolic it has to be larger in size than ε₂ in both, and no such range is 0.05 eV wide. Within that stretch it comes nearest at 4.04 eV, where ε is 1.7 + 7.1i along a, −1.2 + 6.1i along b and −1.1 + 6.2i along c."]}, "run_times": {"this_property": ["r²SCAN single point with independent-particle optics (18 atoms, 144 k-points, 36-point k-mesh for the optics, 322 bands, k·p interpolation between the k-points): 56 s on 16 vCPUs (AMD EPYC)."]}}